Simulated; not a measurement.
{"series": "Capture at the levels of Ga_Hf–W_Hf in Hf₀.₅Zr₀.₅O₂ in hafnia's polar orthorhombic form, with Hf and Zr in alternate (001) planes", "what_changes": "the charge", "about": "These values are gathered from the members' own records, and the series may have further members that aren't given here. A pair of members is compared in the methods that have both. The methods disagree on it if two put it in opposite orders, each by more than any stated margin, and it's otherwise too close to tell if one is within that margin. Signs are counted likewise. A percentage is null where the mean size is within the margin. Agreement between methods doesn't show that they're right.", "quantities": [{"quantity": "the level above the valence band, in eV", "methods_and_checks": ["DFT, in supercells of 120 to 224 sites, with the screened hybrid HSE06, r²SCAN with 1/ε∞ of exact exchange (DD-r²SCAN), the middle-range hybrid HISS and plain r²SCAN. Each has its own band edges and its own curves, along the line between the two charges' minima. A small v is a vacancy. HSE06's levels passed their lab check, missing 55 measured ones, mostly in Si, Ge and GaN, by 0.13 eV on average (10% of the gap), while HISS's and r²SCAN's failed it. HSE06's differences within a host missed by 0.14 eV, nearly their own mean size, its only three in oxides were about 0.4 eV too shallow, and no gate oxide or silicon nitride was checked."], "members": [{"member": "(+2/+1)", "note": "Its own record has further notes. It's outside the gap in r²SCAN. The search for starts, in HSE06 or r²SCAN, met a state well under its own lowest Ga_Hf–W_Hf(+2), at this charge or another, in which the host had rearranged further or another defect had formed. That state wasn't taken as a start.", "HSE06": 0.57, "DD-r²SCAN": 0.99, "HISS": 1.1, "r²SCAN": -0.01}, {"member": "(+1/0)", "HSE06": 3.34, "DD-r²SCAN": 3.61, "HISS": 3.7, "r²SCAN": 2.72}, {"member": "(0/-1)", "HSE06": 3.82, "DD-r²SCAN": 4.08, "HISS": 4.28, "r²SCAN": 3.12}, {"member": "(-1/-2)", "note": "Its own record has further notes.", "HSE06": 4.82, "DD-r²SCAN": 5.16, "HISS": 5.46, "r²SCAN": 4.1}, {"member": "(-2/-3)", "note": "-3 is never the stable charge. Its own record has further notes.", "HSE06": 5.21, "DD-r²SCAN": 5.66, "HISS": 6.06, "r²SCAN": 4.31}], "agreement": {"margin": 0.03, "all methods": {"on_each_member's_sign": {"agree": 4, "disagree": 0}, "on_each_pair's_order": {"agree": 10, "disagree": 0}}, "DD-r²SCAN against HSE06": {"on_each_member's_sign": {"agree": 5, "disagree": 0}, "on_each_pair's_order": {"agree": 10, "disagree": 0}, "mean_difference": 0.348, "mean_absolute_difference_as_percent_of_the_mean_size": 9.8, "mean_absolute_difference_in_changes_between_members_as_percent_of_their_mean_size": 4.9}, "HISS against HSE06": {"on_each_member's_sign": {"agree": 5, "disagree": 0}, "on_each_pair's_order": {"agree": 10, "disagree": 0}, "mean_difference": 0.568, "mean_absolute_difference_as_percent_of_the_mean_size": 16.0, "mean_absolute_difference_in_changes_between_members_as_percent_of_their_mean_size": 10.8}, "r²SCAN against HSE06": {"on_each_member's_sign": {"agree": 4, "disagree": 0}, "on_each_pair's_order": {"agree": 10, "disagree": 0}, "mean_difference": -0.704, "mean_absolute_difference_as_percent_of_the_mean_size": 19.8, "mean_absolute_difference_in_changes_between_members_as_percent_of_their_mean_size": 6.9}}}, {"quantity": "the mean of the two charges' relaxation energies, in eV", "methods_and_checks": ["DFT, in supercells of 120 to 224 sites, with the screened hybrid HSE06, r²SCAN with 1/ε∞ of exact exchange (DD-r²SCAN), the middle-range hybrid HISS and plain r²SCAN. Each has its own band edges and its own curves, along the line between the two charges' minima. A small v is a vacancy. These missed their lab check: 20 in HSE06, mostly in GaN, were too large by 0.17 eV on average (53% of their mean), as an offset and not a factor, though changes within a host were good to 28%."], "members": [{"member": "(+2/+1)", "note": "Its own record has further notes. HSE06's, DD-r²SCAN's and r²SCAN's rest on an extended curve.", "HSE06": 1.27, "DD-r²SCAN": 1.38, "HISS": 1.51, "r²SCAN": 0.95}, {"member": "(+1/0)", "HSE06": 0.98, "DD-r²SCAN": 1.02, "HISS": 1.08, "r²SCAN": 0.88}, {"member": "(0/-1)", "HSE06": 0.94, "DD-r²SCAN": 0.98, "HISS": 1.03, "r²SCAN": 0.85}, {"member": "(-1/-2)", "note": "Its own record has further notes. HSE06's, DD-r²SCAN's, HISS's and r²SCAN's rest on an extended curve.", "HSE06": 1.32, "DD-r²SCAN": 1.39, "HISS": 1.46, "r²SCAN": 1.19}, {"member": "(-2/-3)", "note": "-3 is never the stable charge. Its own record has further notes. HSE06's, DD-r²SCAN's, HISS's and r²SCAN's rest on an extended curve.", "HSE06": 1.02, "DD-r²SCAN": 1.07, "HISS": 1.11, "r²SCAN": 0.89}], "agreement": {"margin": 0.03, "all methods": {"on_each_member's_sign": {"agree": 5, "disagree": 0}, "on_each_pair's_order": {"agree": 7}}, "DD-r²SCAN against HSE06": {"on_each_member's_sign": {"agree": 5, "disagree": 0}, "on_each_pair's_order": {"agree": 9, "disagree": 0}, "mean_difference": 0.062, "mean_absolute_difference_as_percent_of_the_mean_size": 5.6, "mean_absolute_difference_in_changes_between_members_as_percent_of_their_mean_size": 16.2}, "HISS against HSE06": {"on_each_member's_sign": {"agree": 5, "disagree": 0}, "on_each_pair's_order": {"agree": 8}, "mean_difference": 0.132, "mean_absolute_difference_as_percent_of_the_mean_size": 11.9, "mean_absolute_difference_in_changes_between_members_as_percent_of_their_mean_size": 33.3}, "r²SCAN against HSE06": {"on_each_member's_sign": {"agree": 5, "disagree": 0}, "on_each_pair's_order": {"agree": 8, "disagree": 0}, "mean_difference": -0.154, "mean_absolute_difference_as_percent_of_the_mean_size": 13.9, "mean_absolute_difference_in_changes_between_members_as_percent_of_their_mean_size": 46.7}}}, {"quantity": "the classical barrier to capturing an electron, in eV, where the level is in the gap and the curves give one under 2.5", "methods_and_checks": ["DFT, in supercells of 120 to 224 sites, with the screened hybrid HSE06, r²SCAN with 1/ε∞ of exact exchange (DD-r²SCAN), the middle-range hybrid HISS and plain r²SCAN. Each has its own band edges and its own curves, along the line between the two charges' minima. A small v is a vacancy. These missed their lab check: half of 16 in HSE06 were 0.12 to 2.3 eV where the measured activation energy is under 0.09, so a high one doesn't show that the real capture is slow."], "members": [{"member": "(+2/+1)", "note": "Its own record has further notes. HSE06's is over 2.5."}, {"member": "(+1/0)", "note": "HSE06's, DD-r²SCAN's and HISS's rest on an extended curve."}, {"member": "(0/-1)", "r²SCAN": 0.09}, {"member": "(-1/-2)", "note": "Its own record has further notes. HSE06's, DD-r²SCAN's, HISS's and r²SCAN's rest on an extended curve.", "HSE06": 0.08, "DD-r²SCAN": 0.02, "HISS": 0.06}, {"member": "(-2/-3)", "note": "-3 is never the stable charge. Its own record has further notes. DD-r²SCAN's rests on an extended curve.", "HSE06": 0.09, "DD-r²SCAN": 0.03}]}, {"quantity": "the classical barrier to capturing a hole, in eV, where the level is in the gap and the curves give one under 2.5", "methods_and_checks": ["DFT, in supercells of 120 to 224 sites, with the screened hybrid HSE06, r²SCAN with 1/ε∞ of exact exchange (DD-r²SCAN), the middle-range hybrid HISS and plain r²SCAN. Each has its own band edges and its own curves, along the line between the two charges' minima. A small v is a vacancy. These missed their lab check: half of 16 in HSE06 were 0.12 to 2.3 eV where the measured activation energy is under 0.09, so a high one doesn't show that the real capture is slow."], "members": [{"member": "(+2/+1)", "note": "Its own record has further notes. HSE06's, DD-r²SCAN's and HISS's rest on an extended curve.", "HSE06": 0.09, "DD-r²SCAN": 0.02, "HISS": 0.03}, {"member": "(+1/0)"}, {"member": "(0/-1)", "note": "HSE06's and r²SCAN's rest on an extended curve."}, {"member": "(-1/-2)", "note": "Its own record has further notes. HSE06's is over 2.5."}, {"member": "(-2/-3)", "note": "-3 is never the stable charge. Its own record has further notes. HSE06's is over 2.5."}]}]}